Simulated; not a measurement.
{"formula": "Li3CuFe3O8", "space_group": "R-3m", "property": "band gap", "method": {"name": "HSE06, without phonons or spin–orbit coupling", "program": "The DFT code, with its own PAW data", "known_error": "In our tests on 44 magnetic insulators of 3d metals, HSE06 missed the measured gap, mostly an edge of absorption, by 0.7 eV on average, and was usually too wide."}, "notes": ["HSE06 can hold up moments and open a false gap in a compound that is really a metal, as many with one d electron or a mixed valence are.", "The remaining notes are on the crystal's structure and ground state.", "r²SCAN binds monovalent Cu in oxides too weakly against divalent Cu and the metal, by about 0.1 eV for each Cu atom in our test against measurement. So it makes Cu₂O unstable against CuO and Cu, though the real one is stable.", "r²SCAN+U can choose the wrong magnetic order, or give one to a crystal that really has none."], "caution": "The crystal's structure or ground state is in some doubt; see the notes after the results.", "values": {"band_gap_eV": 0.33, "gap_type": null, "least_direct_gap_eV": null, "sizes_of_the_largest_moments_within_atomic_spheres_μB": {"Fe": 4.16, "Cu": 0.47, "O": 0.37}}, "structure": {"cell": {"a": 5.868, "c": 14.476}, "sites": [["Li", "9d", 0.5, 0, 0.5], ["Cu", "3a", 0, 0, 0], ["Fe", "9e", 0.5, 0, 0], ["O", "6c", 0, 0, 0.2565], ["O", "18h", 0.1595, 0.8405, 0.0733]], "relaxed_in": "r²SCAN+U (U = 2.5 eV on Fe)", "starting_structure": "a calculated one from the Materials Project"}, "ground_state": {"method": "r²SCAN+U", "program": "dft", "energy_above_hull_meV_per_atom": 84, "band_gap_eV": 0.0, "magnetic_order": "antiferromagnetic"}, "notes_on_the_results": {"notes": ["The band edges were sought over the whole zone, but the least direct gap wasn't.", "HSE06's state is the lowest that the DFT code found in a search among other orbitals, spin states and valences, in the ground state's cell and magnetic order.", "It lies 2.3 meV per atom below the state that HSE06 reaches without a search, which has no gap.", "Atoms of O whose moments are alike in size in r²SCAN+U, at about 0.27 μB, have from 0.17 to 0.37 μB in it.", "Its electrons have less symmetry than the structure, which wasn't relaxed in that state.", "A distortion would probably widen the gap.", "The DFT code warns that a still lower state of the electrons may exist.", "The search can miss a lower state, and doesn't try orders of the charges or orbitals that need a larger cell.", "The gap is from a k-mesh of 64 points, and changes by under 1% on one of 242.", "The remaining notes are on the crystal's structure and ground state.", "The Cu ions lie on a symmetry axis and, by a rough count from the net moment, may have their d level partly filled, and no run started from a Jahn–Teller distortion that alternates from ion to ion. So r²SCAN+U could have missed a gap that needs such a distortion, or an order of the orbitals or charges.", "The crystal comes out as a metal with its U, which suits insulators: a U favours moments, and an order of charges or orbitals that would open a gap can be missed."]}, "run_times": {"this_property": ["HSE06 single point (30 atoms, 64 k-points, spin-polarised): 3.3 min on 16 vCPUs (Intel Xeon).", "HSE06 search for a lower state of the electrons (30 atoms, 64 k-points, spin-polarised): 2.6 h on 16 vCPUs (Intel Xeon).", "HSE06 single point with a search for the band edges (30 atoms, 64 k-points, spin-polarised): 3.2 min on 16 vCPUs (Intel Xeon).", "HSE06 single point with a search for the band edges, on a denser k-mesh (30 atoms, 242 k-points, spin-polarised): 13 min on 16 vCPUs (Intel Xeon).", "Together these used 47 vCPU-hours."]}}